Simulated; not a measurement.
{"formula": "Mg3Si4O10(O2)", "space_group": "Cc", "property": "orbital make-up of the electronic states", "method": {"name": "r²SCAN+rVV10, with Löwdin's projections of the states", "program": "our DFT code", "known_error": "In our tests on 61 crystals, our DFT code and VASP agreed within 0.05 eV on a centre and 1 point on a share nine times in ten, but another choice of orbitals often changes a share by 10 to 60% of itself, and typically moves a centre by 0.1 eV, or by 0.3 for an early metal's d and 0.7 for a metal's p."}, "notes": ["Our DFT code projects the states on free atoms' orbitals, made orthogonal by Löwdin's method, and our own script averages over energy, so counts and shares are approximate.", "A shell's centre is the mean energy of the middle 80% of its filled states, over all its element's atoms, and its marks are the means around their 10% and 90% points. Its count includes its share of the bonds, so a formally empty shell has one too.", "What a shell has below the lowest energy that is counted, as in the 2s bands of N, O and F, is left out, so its count can be short.", "Energies are from the valence-band top, and states are counted down to −12 eV. A shell may have gaps between its marks, so its centre is a mean and needn't be a level. Weight in a distant band can pull a mark far out, and the centre too.", "The shares of the highest filled and the lowest empty state are means over any states that are degenerate with them. Those within 0.3 eV can differ, since a flatter band nearby can outweigh that state.", "The rest of the states lies in shells that aren't named, such as most elements' outer s, or in no orbital, as between the atoms. Most metals' empty p shells aren't projected on, so their neighbours' counts and shares take in part of that weight.", "The remaining notes are on the crystal's structure and ground state.", "The gap in r²SCAN+rVV10 is typically 20 to 30% too narrow, by our tests."], "values": {"filled_shells": {"Si 3p": {"electrons_per_atom": 0.9, "centre_eV": -5.09, "lower_mark_eV": -7.3, "upper_mark_eV": -2.7}, "O 2p": {"electrons_per_atom": 5.2, "centre_eV": -3.16, "lower_mark_eV": -6.5, "upper_mark_eV": -1.1}}, "shares_within_0.3_eV_of_the_valence_band_top_percent": {"O 2p": 97, "the rest": 2}, "shares_within_0.3_eV_of_the_conduction_band_bottom_percent": {"O 2p": 83, "Si 3p": 2, "the rest": 14}, "shares_of_the_highest_filled_state_percent": {"O 2p": 97, "the rest": 3}, "shares_of_the_lowest_empty_state_percent": {"O 2p": 79, "the rest": 21}}, "structure": {"cell": {"a": 5.391, "b": 9.093, "c": 18.757, "beta": 96.66}, "sites": [["Mg", "4a", 0, 0.0072, 0], ["Mg", "4a", 0.0324, 0.3366, 0.4999], ["Mg", "4a", 0.0645, 0.3197, 0.9993], ["Si", "4a", 0.2662, 0.4951, 0.6488], ["Si", "4a", 0.2667, 0.1689, 0.1485], ["Si", "4a", 0.2973, 0.3421, 0.3508], ["Si", "4a", 0.2989, 0.3219, 0.8509], ["O", "4a", 0.029, 0.2681, 0.3228], ["O", "4a", 0.0308, 0.2465, 0.8239], ["O", "4a", 0.2314, 0.4937, 0.5611], ["O", "4a", 0.2348, 0.1715, 0.061], ["O", "4a", 0.2647, 0.3371, 0.1776], ["O", "4a", 0.2527, 0.1322, 0.5338], ["O", "4a", 0.3124, 0.0405, 0.4657], ["O", "4a", 0.2999, 0.4896, 0.8219], ["O", "4a", 0.3286, 0.3446, 0.4383], ["O", "4a", 0.3342, 0.3207, 0.9386], ["O", "4a", 0.5341, 0.4194, 0.6762], ["O", "4a", 0.5352, 0.0952, 0.1762]], "relaxed_in": "r²SCAN+rVV10", "starting_structure": "a calculated one from the Alexandria database"}, "ground_state": {"method": "r²SCAN+rVV10", "program": "our DFT code", "energy_above_hull_meV_per_atom": 118, "magnetic_order": "none"}, "notes_on_the_results": {"notes": ["The remaining notes are on the crystal's structure and ground state.", "Another structure of this formula, one from the Materials Project in space group P-1, lies 7 meV per atom below the crystal."]}, "run_times": {"this_property": ["Our DFT code, r²SCAN+rVV10 single point with density of states (38 atoms, 108 k-points, 432-point k-mesh for the density of states): 2.1 min on 16 vCPUs (AMD EPYC)."]}}